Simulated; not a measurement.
{"formula": "Ba", "space_group": "Im-3m", "property": "the elastic constants, and the bulk, shear and Young's moduli", "method": {"name": "small strains, starting from the crystal as relaxed in BEEF-vdW", "program": "VASP 6.6.1", "run_in": "BEEF-vdW", "as_run": ["VASP strained the relaxed crystal, in BEEF-vdW."], "in_general": "The cell is strained slightly along each independent direction, its atoms are relaxed, and the elastic constants are read from the stresses, in the ground state's own method and magnetic order. The moduli are Hill's means for a dense polycrystal at 0 K. They say how a perfect crystal gives at first, and nothing of when it yields or breaks. Our DFT code, VASP or ABINIT gives the forces and stresses, and our own scripts fit the constants to them. Outside our DFT code they also relax the atoms, and they correct VASP's stress for its cutoff."}, "notes": ["VASP strained the relaxed crystal, in BEEF-vdW."], "caution": "Some of these results are doubtful; see the notes after them.", "structure": {"cell": {"a": 4.998}, "sites": [["Ba", "2a", 0, 0, 0]], "relaxed_in": "BEEF-vdW", "starting_structure": "a measured one from the Crystallography Open Database"}, "values": {"bulk_modulus_in_GPa": 9, "shear_modulus_in_GPa": 6, "Young's_modulus_in_GPa": 14}, "notes_on_the_results": {"notes": ["Elastic constants in GPa (atoms relaxed under strains of about 2%): C₁₁ = 11.9, C₁₂ = 7.2, C₄₄ = 10.3.", "A polycrystal, by Hill's mean: bulk modulus 8.8 GPa, shear modulus 5.7 GPa, Young's modulus 14.1 GPa, Poisson's ratio 0.23. The crystal is so anisotropic that the mean is only a rough guide, since Reuss's and Voigt's bounds put the shear modulus between 4.3 and 7.1 GPa."]}, "run_times": {"this_calculation": ["The learned potential PET-OMat, finite-difference Hessian to precondition DFT's relaxation, 2 runs (1 atom): 1 s each on 4 vCPUs (AMD EPYC).", "VASP, BEEF-vdW relaxation in a fixed cell for the elastic constants, 2 runs (1 atom, 19×19×19 k-mesh, 1 step): 86 s to 1.8 min each on 16 vCPUs.", "Together these used 51 vCPU-minutes."]}}